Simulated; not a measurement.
{"material": "amorphous SiO₂/largely crystalline HfO₂ with an oxide layer of 75% Pm and 25% Lu", "family": "dipole layers between amorphous silica and largely crystalline hafnia", "design": {"dopant": "Pm", "codopant": "Lu", "share": 25}, "added_cations_1e14_per_cm2": {"Lu": 1.81, "Pm": 5.44}, "method": "Learned potentials made this structure. NEP89 quenched the two films, and PET-MAD relaxed them, and then, with every mass set to 25 u, melted the middle of the stack at 5000 K, held it at 3200 K for 4.5 ps, cooled it to 1400 K in 9 ps and then to 100 K, and relaxed it. r²SCAN in our DFT code at 500 eV (PAW, Γ point, dipole correction) then relaxed it for up to 12 steps, towards 0.12 eV/Å. Atoms tagged 0 stayed where the potentials put them, and those tagged 2 moved as one body. The undoped stacks' and crystalline oxides' values were calculated beforehand in our DFT code, with the same PAW files. A threshold shift is the vacuum step of a blank, which is the same stack with a layer of HfO₂, less this stack's. The learned potential is poor for open 4f shells, so it melted La in place of Pm, and only the DFT relaxation tells the two apart. There Pm is trivalent, with its 4f electrons held in the core, so their levels are left out of the gap.", "check_against_measurements": "This method missed its check: for six elements, differences between mean shifts were 0.32 V off, where 0.25 was allowed and predicting no change gives 0.44. That supports a large change's direction, and not its size. The other quantities are unchecked. No measured shift was compared for Lu. No measured shift was compared for Pm.", "limits": "There is no silicon channel, gate metal or fixed charge, and the layer was put at the interface by hand. The potentials have no explicit long-range electrostatics. PET-MAD's energies favour large dipoles more than r²SCAN's do, so it probably exaggerates differences between layers. The slab's free faces can set its gap. The melt's height is fixed by an assumed volume for each oxide, which the added thickness mostly repeats.", "note": "This is one small glass. Its step scatters from glass to glass by 0.6 to 1.2 V, depending on the layer, so only the mean of many is a prediction. A state's shares are as our DFT code divides it among the atoms, and another division would give other shares.", "caution": "Some of these results are doubtful; see the notes after them.", "zero_of_the_shifts": "The blank only adds HfO₂ to HfO₂, which should shift nothing, yet its vacuum step lies 0.26 ± 0.05 V from that of the stack with no layer, for an unknown cause. So the zero of these shifts is unsure by about that much, and those from the blank were mostly more negative than the measured ones.", "threshold_shift_of_all_cells_V": {"mean": -0.465, "standard_error": 0.071, "cells": 128, "mean_from_the_stack_with_no_layer": -0.201}, "r2SCAN": {"vacuum_step_hafnia_less_silica_eV": -0.134, "slab_gap_eV": 3.551, "highest_filled_state_shares": {"Si": 0.0, "O": 0.95, "Hf": 0.05, "Pm": 0.0, "Lu": 0.0}, "lowest_empty_state_shares": {"Si": 0.04, "O": 0.52, "Hf": 0.04, "Pm": 0.39, "Lu": 0.01}, "threshold_shift_V": -1.471, "largest_force_left_eV_per_angstrom": 0.418, "dopants": {"Lu": {"effective_coordination_number": 4.51, "oxygen_bond_angstrom": 2.135, "share_of_its_oxygens_on_Si": 0.56, "share_of_its_oxygens_on_Hf": 0.33}, "Pm": {"effective_coordination_number": 5.53, "oxygen_bond_angstrom": 2.379, "share_of_its_oxygens_on_Si": 0.39, "share_of_its_oxygens_on_Hf": 0.61}}, "Si_O_Si_bridges": 43, "oxygens_on_one_Si": 10, "O_O_bonds": 0}, "structure_from_the_learned_potentials": {"cell_angstrom": [10.5, 10.5, 30.0], "elements": "Si Si O O Si O O Si O Si Si Si O O O O Si Si O O O O Si O O O O O Si O Si O O O O O Si O Si O Si O O O O O O O O O Si O Si Si Si Si O Si O O O O O Si Si O O O O O O Si O Hf O Hf O O O O O O O O O Hf O Hf Hf O O O O O O Hf Hf O Hf Hf O O O O O O Hf Hf O Hf Hf Hf O O Hf O Hf O O Hf O Hf O O Hf Hf O Hf O O O O O O Hf O O O O Hf O Hf O O O Pm Pm O Lu O O O O Pm Pm O Pm O O Pm O Lu O O", "tags": "01100001000110100010110101011010010101101011100000010111000111101101010122212111112121121221121211112112222111212221222222221211222111221122111111111111111111111111", "positions_angstrom": [[4.136, 7.156, 6.61], [5.571, 0.318, 13.373], [7.625, 2.45, 11.186], [8.192, 3.64, 8.928], [0.783, 10.255, 6.262], [3.46, 0.611, 9.294], [5.888, 6.121, 8.828], [4.164, 8.938, 11.89], [10.328, 5.417, 8.207], [1.398, 2.364, 6.755], [1.23, 7.497, 6.181], [8.612, 6.761, 13.904], [6.914, 0.335, 14.311], [1.045, 3.868, 6.331], [3.092, 2.582, 10.775], [9.166, 0.664, 9.127], [3.33, 0.616, 7.686], [4.938, 7.411, 9.225], [6.846, 5.566, 18.944], [4.761, 0.127, 7.147], [6.682, 3.454, 13.456], [0.453, 9.39, 12.378], [5.347, 4.935, 7.806], [3.234, 10.34, 11.648], [4.253, 4.158, 8.716], [5.584, 9.463, 12.445], [7.31, 9.97, 7.363], [1.408, 5.909, 9.76], [0.033, 7.989, 11.772], [4.71, 5.647, 6.491], [8.675, 3.418, 10.436], [0.608, 2.029, 8.136], [0.932, 1.259, 5.626], [1.142, 0.745, 10.422], [3.703, 7.352, 8.169], [3.252, 5.102, 11.22], [5.804, 9.42, 7.431], [5.438, 3.83, 11.046], [9.868, 4.298, 12.745], [8.168, 1.87, 6.981], [0.018, 1.472, 9.524], [9.794, 10.191, 6.858], [9.156, 7.489, 15.301], [5.518, 1.48, 12.231], [5.395, 10.266, 16.934], [0.265, 6.257, 5.738], [1.03, 7.616, 7.81], [5.348, 8.243, 6.363], [2.071, 10.156, 7.28], [5.714, 8.797, 8.935], [7.937, 3.423, 7.355], [10.126, 2.735, 10.407], [8.584, 0.428, 7.605], [2.726, 0.997, 10.616], [3.99, 3.895, 10.353], [1.694, 5.58, 11.264], [6.418, 3.913, 7.178], [10.377, 4.962, 6.644], [2.784, 7.264, 5.753], [4.348, 7.773, 10.74], [0.922, 4.588, 12.276], [8.954, 4.688, 11.401], [0.684, 9.027, 15.634], [0.256, 6.779, 8.975], [6.294, 2.863, 12.018], [1.398, 7.006, 12.03], [2.973, 2.084, 7.057], [10.143, 7.732, 10.147], [0.846, 8.879, 5.411], [9.821, 2.798, 13.259], [8.918, 4.305, 6.4], [0.249, 7.473, 15.788], [3.538, 0.308, 24.525], [10.158, 7.306, 23.062], [6.024, 2.056, 22.762], [8.687, 2.482, 17.409], [6.022, 5.555, 22.769], [4.72, 7.266, 20.897], [9.943, 9.073, 18.75], [9.463, 1.241, 16.021], [4.119, 5.767, 18.825], [4.87, 1.847, 18.859], [0.772, 9.054, 22.769], [2.784, 0.026, 16.449], [0.77, 5.557, 22.775], [0.659, 7.442, 19.224], [7.424, 3.171, 16.018], [2.245, 2.057, 24.154], [3.848, 8.86, 17.082], [8.786, 3.805, 24.53], [8.747, 2.061, 22.566], [9.992, 1.79, 18.946], [7.172, 8.683, 19.262], [3.5, 2.063, 22.57], [4.615, 9.104, 19.025], [10.157, 3.806, 23.059], [3.332, 2.003, 20.317], [9.917, 0.279, 20.988], [0.641, 3.579, 19.253], [5.732, 3.952, 18.98], [6.022, 9.055, 22.766], [9.864, 7.479, 20.805], [9.922, 3.598, 20.868], [3.498, 9.054, 22.573], [3.536, 3.805, 24.528], [8.744, 5.555, 22.573], [2.244, 5.555, 24.158], [3.231, 9.132, 20.492], [10.1, 3.918, 17.563], [8.786, 9.179, 20.444], [2.244, 9.054, 24.157], [8.727, 1.94, 20.54], [8.786, 0.308, 24.52], [8.785, 7.306, 24.532], [7.493, 9.054, 24.154], [2.11, 7.404, 20.723], [10.161, 0.306, 23.053], [6.345, 3.804, 24.58], [3.495, 5.555, 22.572], [7.495, 2.057, 24.15], [3.535, 7.305, 24.527], [4.91, 0.306, 23.055], [6.347, 0.308, 24.58], [1.095, 3.804, 24.586], [3.077, 5.562, 20.549], [7.493, 5.554, 24.157], [3.81, 4.909, 14.819], [6.042, 0.164, 19.201], [1.098, 0.307, 24.58], [1.095, 7.308, 24.589], [6.345, 7.306, 24.582], [2.206, 3.679, 20.723], [7.467, 2.89, 19.189], [4.648, 0.301, 20.931], [4.907, 3.805, 23.054], [8.747, 9.052, 22.572], [4.731, 3.856, 20.749], [5.666, 7.64, 17.101], [0.773, 2.058, 22.766], [4.908, 7.304, 23.056], [7.388, 0.364, 20.647], [5.796, 7.186, 19.084], [4.892, 3.947, 17.137], [1.441, 5.5, 19.143], [3.358, 8.399, 13.178], [0.905, 0.207, 17.878], [6.098, 5.024, 15.241], [9.235, 7.447, 12.575], [2.823, 6.516, 13.933], [2.227, 8.65, 18.482], [9.207, 5.236, 13.908], [7.585, 0.608, 17.884], [7.036, 6.809, 14.097], [2.654, 5.325, 16.926], [4.382, 1.736, 16.401], [2.21, 2.483, 18.423], [7.482, 9.377, 16.41], [1.031, 6.38, 14.887], [3.247, 7.393, 15.9], [1.874, 10.155, 14.011], [2.2, 0.327, 20.111], [8.262, 2.053, 14.391], [0.41, 6.894, 17.277], [4.233, 0.549, 14.259]]}, "structure_after_r2SCAN": {"cell_angstrom": [10.5, 10.5, 30.0], "elements": "Si Si O O Si O O Si O Si Si Si O O O O Si Si O O O O Si O O O O O Si O Si O O O O O Si O Si O Si O O O O O O O O O Si O Si Si Si Si O Si O O O O O Si Si O O O O O O Si O Hf O Hf O O O O O O O O O Hf O Hf Hf O O O O O O Hf Hf O Hf Hf O O O O O O Hf Hf O Hf Hf Hf O O Hf O Hf O O Hf O Hf O O Hf Hf O Hf O O O O O O Hf O O O O Hf O Hf O O O Pm Pm O Lu O O O O Pm Pm O Pm O O Pm O Lu O O", "tags": "01100001000110100010110101011010010101101011100000010111000111101101010122212111112121121221121211112112222111212221222222221211222111221122111111111111111111111111", "positions_angstrom": [[4.136, 7.156, 6.61], [5.549, 0.274, 13.291], [7.615, 2.407, 11.18], [8.192, 3.64, 8.928], [0.783, 10.255, 6.262], [3.46, 0.611, 9.294], [5.888, 6.121, 8.828], [4.154, 8.873, 11.868], [10.328, 5.417, 8.207], [1.398, 2.364, 6.755], [1.23, 7.497, 6.181], [8.793, 6.525, 13.959], [6.929, 0.27, 14.157], [1.045, 3.868, 6.331], [3.113, 2.546, 10.787], [9.166, 0.664, 9.127], [3.33, 0.616, 7.686], [4.938, 7.411, 9.225], [7.261, 4.836, 18.316], [4.761, 0.127, 7.147], [6.774, 3.391, 13.482], [0.537, 9.291, 12.478], [5.347, 4.935, 7.806], [3.198, 10.246, 11.64], [4.253, 4.158, 8.716], [5.584, 9.447, 12.33], [7.31, 9.97, 7.363], [1.472, 5.92, 9.694], [0.107, 7.915, 11.827], [4.71, 5.647, 6.491], [8.665, 3.383, 10.434], [0.608, 2.029, 8.136], [0.932, 1.259, 5.626], [1.144, 0.708, 10.403], [3.703, 7.352, 8.169], [3.3, 5.086, 11.214], [5.804, 9.42, 7.431], [5.467, 3.827, 11.059], [9.972, 4.158, 12.664], [8.168, 1.87, 6.981], [0.027, 1.454, 9.522], [9.794, 10.191, 6.858], [9.464, 7.17, 15.34], [5.464, 1.499, 12.228], [5.826, 9.659, 16.646], [0.265, 6.257, 5.738], [1.03, 7.616, 7.81], [5.348, 8.243, 6.363], [2.071, 10.156, 7.28], [5.714, 8.797, 8.935], [7.937, 3.423, 7.355], [10.124, 2.725, 10.373], [8.584, 0.428, 7.605], [2.724, 0.951, 10.636], [4.018, 3.858, 10.362], [1.735, 5.564, 11.198], [6.418, 3.913, 7.178], [10.377, 4.962, 6.644], [2.784, 7.264, 5.753], [4.334, 7.715, 10.721], [0.975, 4.488, 12.112], [8.961, 4.633, 11.409], [1.002, 8.572, 15.746], [0.256, 6.779, 8.975], [6.305, 2.853, 12.046], [1.469, 6.951, 11.996], [2.973, 2.084, 7.057], [10.17, 7.696, 10.184], [0.846, 8.879, 5.411], [9.944, 2.639, 13.106], [8.918, 4.305, 6.4], [0.587, 7.004, 15.747], [4.157, -0.448, 24.343], [10.777, 6.55, 22.88], [6.643, 1.3, 22.58], [9.267, 1.817, 17.155], [6.64, 4.799, 22.587], [5.29, 6.508, 20.693], [10.52, 8.308, 18.68], [9.445, 0.61, 15.531], [4.477, 5.315, 18.543], [5.515, 1.097, 18.7], [1.391, 8.298, 22.587], [3.145, -0.638, 16.432], [1.389, 4.8, 22.593], [1.19, 6.667, 19.129], [7.925, 2.876, 16.068], [2.864, 1.301, 23.972], [4.348, 8.231, 16.932], [9.405, 3.049, 24.348], [9.366, 1.305, 22.384], [10.539, 1.052, 18.68], [7.678, 7.908, 19.214], [4.119, 1.307, 22.388], [5.181, 8.391, 18.826], [10.776, 3.05, 22.876], [3.977, 1.218, 20.174], [10.523, -0.46, 20.781], [1.3, 2.777, 19.038], [6.354, 3.133, 18.697], [6.641, 8.299, 22.584], [10.408, 6.698, 20.678], [10.588, 2.813, 20.653], [4.117, 8.298, 22.391], [4.155, 3.049, 24.346], [9.363, 4.799, 22.391], [2.863, 4.798, 23.976], [3.844, 8.309, 20.343], [10.878, 3.063, 17.229], [9.334, 8.419, 20.297], [2.862, 8.298, 23.975], [9.348, 1.196, 20.344], [9.405, -0.448, 24.338], [9.404, 6.55, 24.35], [8.112, 8.298, 23.972], [2.659, 6.62, 20.612], [10.78, -0.45, 22.871], [6.964, 3.048, 24.397], [4.114, 4.799, 22.39], [8.114, 1.301, 23.968], [4.154, 6.549, 24.344], [5.529, -0.45, 22.873], [6.966, -0.448, 24.397], [1.714, 3.048, 24.403], [3.677, 4.836, 20.336], [8.111, 4.798, 23.974], [4.217, 4.614, 14.776], [6.671, -0.643, 19.011], [1.716, -0.449, 24.398], [1.714, 6.552, 24.407], [6.964, 6.55, 24.4], [2.855, 2.915, 20.491], [8.133, 2.209, 18.975], [5.282, -0.472, 20.751], [5.526, 3.049, 22.872], [9.366, 8.296, 22.389], [5.388, 3.206, 20.464], [6.05, 6.92, 16.853], [1.392, 1.302, 22.584], [5.526, 6.548, 22.874], [7.996, -0.343, 20.446], [6.293, 6.466, 18.797], [5.225, 3.253, 17.009], [1.957, 4.725, 18.962], [3.47, 8.226, 13.177], [1.532, -0.606, 18.072], [6.406, 4.754, 15.498], [9.346, 7.299, 12.64], [3.187, 6.164, 13.799], [2.773, 7.9, 18.416], [9.379, 5.011, 13.914], [8.146, -0.105, 17.691], [7.241, 6.62, 14.209], [3.007, 4.873, 16.74], [4.603, 1.095, 16.486], [2.838, 1.565, 18.304], [7.929, 9.289, 15.776], [1.333, 6.037, 14.675], [3.52, 6.921, 15.754], [2.054, 9.76, 14.152], [2.815, -0.452, 20.058], [8.345, 1.937, 14.207], [0.865, 6.216, 17.136], [4.24, 0.409, 14.232]]}, "notes_on_the_results": {"known_limit": "Where our DFT code holds a lanthanide's 4f shell in the core, it uses pslibrary's PAW files with an added f projector. That projector was set by agreement with VASP, so a repeat in VASP isn't wholly independent. "}, "run_times": ["melt and quench of 2 cells with the learned potential PET-MAD, 64 runs (164 atoms): 3,929 to 6,379 s each on 4 vCPUs (AMD EPYC).", "r²SCAN relaxation in our DFT code, 128 runs (164 atoms): 197 to 1,053 s each on 16 vCPUs (AMD EPYC, Intel Xeon).", "HSE06 single point in our DFT code, 4 runs (164 atoms): 778 to 956 s each on 16 vCPUs (AMD EPYC, Intel Xeon)."]}